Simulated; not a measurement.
{"formula": "KBa2Bi2O7", "space_group": "I4mm", "property": "optical response and colour of a metal", "method": {"name": "r²SCAN", "program": "dft", "known_error": "In our tests on 21 metals, its reflectance near 633 nm missed the measured one by 4 percentage points in the median, but by 19 to 28 in copper, TiN and AuAl₂, and in an earlier test by 38 in VN."}, "notes": ["The spectrum is that of independent particles, without local fields or spin–orbit coupling. The free electrons' damping isn't calculated, but taken as 0.1 eV. The transitions between bands are smeared by 0.1 eV, and their lifetimes, which would smooth peaks and dips, are left out.", "A reflectance is a flat surface's at normal incidence, and the colour is that of its mirror reflection in daylight. They and ε are means over polarisations. The film is free-standing and has that mean ε, and the sunlight is AM1.5G. The sphere is far smaller than the wavelength, and a value for a range is a mean over photon energy. The dip is the lowest clear local minimum from 390 to 750 nm, and its place is only rough.", "The lowest plasmon is taken as the first energy at which ε₁ rises through zero with an ε₂ under 2, or under 5 if that zero is sharp. The strongest peak of energy loss can lie far higher."], "caution": "Some of these results are doubtful; see the notes after them.", "structure": {"cell": {"a": 4.296, "c": 21.992}, "sites": [["K", "2a", 0, 0, 0], ["Ba", "2a", 0, 0, 0.1821], ["Ba", "2a", 0, 0, 0.3767], ["Bi", "2a", 0, 0, 0.5836], ["Bi", "2a", 0, 0, 0.7843], ["O", "2a", 0, 0, 0.49], ["O", "2a", 0, 0, 0.6875], ["O", "2a", 0, 0, 0.879], ["O", "4b", 0, 0.5, 0.0957], ["O", "4b", 0, 0.5, 0.2834]], "relaxed_in": "r²SCAN", "starting_structure": "a calculated one from the Materials Project"}, "values": {"unscreened_plasma_energy_of_free_electrons_eV": 2.58, "least_unscreened_plasma_energy_over_polarisations_eV": 0.24, "polarisation_of_plasmon_and_onset": "across c", "lowest_plasmon_eV": 1.47, "interband_onset_eV": 2.59, "width_of_clear_window_above_plasmon_eV": 1.13, "reflectance_percent": {"450 nm": 13, "550 nm": 8, "633 nm": 29, "650 nm": 27}, "permittivity_at_633_nm": {"ε1": 0.78, "ε2": 0.33}, "dip_in_reflectance": {"wavelength_nm": 580, "reflectance_percent": 5}, "interband_ε2": {"0.5 eV": 0.0, "0.75 eV": 0.0, "1 eV": 1.4, "1.25 eV": 5.2, "1.5 eV": 5.0, "2 eV": 0.11, "3 eV": 1.8, "5 eV": 2.7}, "colour_CIELAB": {"L*": 40, "a*": 25, "b*": -4, "C*": 26}, "sunlight_absorbed_by_an_opaque_piece_percent": 65, "daylight_through_a_10_nm_film_percent": 93, "width_of_hyperbolic_range_eV": 0.85, "absorption_of_a_small_sphere_in_water_um2_per_um3": {"400 to 700 nm": 8.5, "700 to 1350 nm": 20}, "mean_interband_ε2_from_800_to_2500_nm": 2.5}, "ground_state": {"method": "r²SCAN", "program": "dft", "energy_above_hull_meV_per_atom": 1, "magnetic_order": "none"}, "notes_on_the_results": {"notes": ["The free electrons' plasma energy is 2.58 eV (3.2 across c and 0.2 along c). The plasmon is given for light polarised across c, where the crystal conducts best. With the transitions between bands, the lowest plasmon lies at 1.47 eV, where that polarisation's ε₁ rises through zero and ε₂, with the free electrons' part, is 0.33. By axis, the lowest plasmons are: 1.47 eV across c and 2.06 eV along c.", "Up to 8 eV, the mean ε₂ of the transitions between bands has local peaks of 5.1 at 1.3 eV and 2.2 at 4.0 eV. For light polarised across c, the ε₂ of the transitions between bands first reaches 1 at 2.59 eV. It stays under 1 from the plasmon up to 2.59 eV, which is a clear window of 1.13 eV.", "At 633 nm, by axis, ε is 2.4 + 0.14i across c and −2.4 + 0.69i along c. Depending on the polarisation, it reflects 5% across c and 78% along c, a contrast of 73 points.", "Between 0.5 and 5 eV, a small sphere of it in water absorbs with its most prominent peak at 1.11 eV, where its cross-section for each volume is 110 μm² per μm³ and ε is −3.5 + 0.72i for the polarisation that absorbs most. The sphere's plasmon needs ε₁ near −3.5 and a small ε₂.", "From 0.3 eV, the lowest energy that is looked at, to 1.15 eV the crystal is hyperbolic: ε₁ is negative for one polarisation and positive for another, and in both larger in size than ε₂. The loss matters least at 0.86 eV, where ε is −8.8 + 1.5i across c and 15 + 0.11i along c. Its upper end is set by the positive ε₁, and just beyond it ε is 15 + 16i along c. The next widest such range is from 1.79 to 2.05 eV.", "Along the direction that has next to no free electrons, ε₁ is negative near 1.9 eV, just above a strong transition between bands. Local fields would move that resonance up, and its lifetime, which the smearing here gives no far tail, would weaken it. So a contrast, a colour or a hyperbolic range that rests on it is unreliable.", "The remaining notes are on the crystal's structure and ground state.", "By the formula's charges, its Bi has a partly filled s shell, so in the real crystal those ions may split into two valences and open a gap. In our tests BaBiO₃, SrBiO₃ and BiO₂ were metals with one Bi site, but had gaps in lower forms with two."]}, "run_times": {"this_property": ["r²SCAN single point with independent-particle optics (12 atoms, 288 k-points, 123 bands, k·p interpolation between the k-points): 96 s on 4 vCPUs (Intel Xeon)."]}}